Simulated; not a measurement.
{"material": "amorphous W₆₁Co₃₉", "nominal_atomic_percent": {"Co": 39.0, "W": 61.0}, "how_its_cells_were_made": "The learned potential PET-OMat-S 1.0 cooled 6 melts of about 100 atoms (starting temperature 2500 to 2700 K) at 20 to 21 K/ps, with its pressure corrected to DFT's, to 45% of their starting temperature, and then to 300 K in a few ps. VASP, in r²SCAN at one k-point, with collinear spin from a ferromagnetic start, then relaxed each glass's atoms and volume at 0 K. So fast a quench leaves more disorder than a real glass has, and the composition may really crystallise or unmix.", "cell": "Number 6 of 6. One cell's values scatter about the glass's.", "atoms_in_the_cell": {"Co": 40, "W": 62}, "structure": {"method": "A learned potential's quench, relaxed in r²SCAN by VASP.", "cubic_cell_side_angstrom": 11.267, "positions_angstrom": {"Co": [[1.02, 9.04, 4.9], [9.45, 7.31, 3.08], [6.55, 0.57, 2.83], [5.08, 9.4, 3.0], [6.39, 5.49, 10.87], [3.91, 1.16, 10.64], [3.78, 4.94, 8.85], [5.88, 4.79, 1.77], [0.06, 8.52, 7.17], [2.63, 7.51, 5.53], [0.26, 0.7, 1.77], [5.82, 10.5, 5.05], [9.71, 8.75, 5.16], [2.58, 0.04, 8.94], [4.5, 3.73, 5.06], [8.14, 2.32, 3.84], [5.76, 10.02, 10.32], [7.1, 7.96, 11.05], [2.19, 10.62, 11.24], [2.83, 2.56, 4.13], [6.84, 9.93, 1.26], [4.91, 2.35, 1.34], [5.86, 3.0, 3.42], [1.71, 5.63, 1.47], [6.95, 11.15, 7.08], [3.68, 9.36, 9.62], [1.69, 6.0, 7.16], [7.89, 4.74, 3.16], [3.55, 9.58, 4.82], [6.4, 4.88, 8.51], [5.43, 7.92, 4.9], [5.63, 5.59, 4.08], [3.19, 2.37, 8.79], [11.24, 4.15, 6.82], [3.11, 7.58, 8.04], [8.43, 10.32, 10.77], [8.56, 0.6, 8.89], [10.39, 1.32, 3.77], [9.08, 7.55, 7.2], [7.35, 8.97, 6.04]], "W": [[10.97, 6.99, 0.18], [11.08, 11.0, 8.95], [7.35, 2.47, 8.11], [2.58, 3.74, 6.58], [0.77, 7.61, 2.98], [8.1, 6.63, 4.93], [1.7, 0.2, 4.34], [4.12, 5.82, 0.36], [8.33, 3.8, 10.26], [4.99, 3.18, 7.41], [10.23, 2.67, 8.79], [5.26, 0.64, 8.59], [9.34, 1.93, 6.35], [10.89, 6.18, 8.59], [1.01, 3.24, 2.34], [7.17, 9.05, 8.67], [8.43, 11.24, 4.8], [10.9, 6.52, 5.6], [8.51, 5.66, 0.9], [2.14, 9.99, 6.98], [2.19, 8.03, 0.62], [6.79, 1.0, 10.86], [8.24, 6.44, 9.49], [4.62, 11.02, 1.16], [9.14, 10.11, 7.31], [9.73, 1.34, 11.03], [5.34, 3.27, 10.22], [9.79, 8.64, 9.51], [8.88, 4.91, 7.32], [1.06, 1.57, 7.49], [10.72, 5.38, 2.59], [10.58, 9.98, 3.2], [2.63, 1.37, 1.7], [9.78, 4.12, 4.71], [6.59, 7.13, 2.33], [1.74, 5.26, 4.38], [1.97, 6.19, 10.06], [11.04, 10.97, 5.91], [3.62, 7.07, 3.08], [4.88, 9.32, 7.15], [1.15, 1.57, 10.54], [9.0, 8.59, 1.2], [5.23, 7.14, 9.27], [3.63, 4.31, 2.62], [6.63, 6.85, 7.06], [9.75, 2.99, 1.9], [8.79, 0.21, 1.94], [1.22, 8.71, 9.42], [2.32, 9.82, 2.45], [7.07, 4.15, 5.61], [4.26, 0.61, 3.72], [6.33, 1.63, 5.54], [7.58, 9.19, 3.57], [3.64, 0.84, 6.45], [1.31, 3.97, 8.92], [2.73, 3.61, 11.25], [11.13, 9.93, 0.46], [0.66, 2.51, 5.06], [7.3, 2.85, 1.37], [4.75, 8.35, 0.67], [4.37, 5.82, 6.47], [11.08, 4.25, 11.1]]}}, "density": {"method": "The volume that VASP's r²SCAN gave after the learned potential's quench.", "known_error": "Against 31 measured amorphous metals it was 3% high on average, and its root-mean-square error in a change was 9%.", "g_per_cm3": 16.0}}